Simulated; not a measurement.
{"formula": "CsInThBr6", "space_group": "P-31c", "property": "orbital make-up of the electronic states", "method": {"name": "r²SCAN+rVV10, with Löwdin's projections of the states", "program": "our DFT code", "known_error": "In our tests on 61 crystals, our DFT code and VASP agreed within 0.05 eV on a centre and 1 point on a share nine times in ten, but another choice of orbitals often changes a share by 10 to 60% of itself, and typically moves a centre by 0.1 eV, or by 0.3 for an early metal's d and 0.7 for a metal's p."}, "notes": ["Our DFT code projects the states on free atoms' orbitals, made orthogonal by Löwdin's method, and our own script averages over energy, so counts and shares are approximate.", "A shell's centre is the mean energy of the middle 80% of its filled states, over all its element's atoms, and its marks are the means around their 10% and 90% points. Its count includes its share of the bonds, so a formally empty shell has one too.", "Energies are from the valence-band top, and states are counted down to −12 eV, or −17 for Cs 5p, In 5s, In 5p, Th 6d and Br 4p. A shell may have gaps between its marks, so its centre is a mean and needn't be a level. Weight in a distant band can pull a mark far out, and the centre too.", "The shares of the highest filled and the lowest empty state are means over any states that are degenerate with them. Those within 0.3 eV can differ, since a flatter band nearby can outweigh that state.", "In reality the 5f states of Th are much changed by spin–orbit coupling and by correlation, which are left out, so their figures are only a rough guide.", "The rest of the states lies in shells that aren't named, such as most elements' outer s, or in no orbital, as between the atoms. Most metals' empty p shells aren't projected on, so their neighbours' counts and shares take in part of that weight.", "The empty d shell of Cs isn't projected on, so the other atoms' shares take in part of that weight.", "The d shell of Th is wide enough to take in part of the neighbours' states, so its weight in the filled states can be too high.", "The f shell of Th is empty in the free atom, so its count is mixed in from other states, and its weight in the filled states depends much on the projection.", "r²SCAN puts the empty f levels of Th too low, so their share of the lowest empty states can be too high.", "These states are calculated without spin–orbit coupling, which would split Br 4p, Cs 5p, In 5p, Th 5f and Th 6d.", "The remaining notes are on the crystal's structure and ground state.", "The gap of a halide in r²SCAN+rVV10 is typically 25 to 35% too narrow, by our tests."], "values": {"filled_shells": {"Cs 5p": {"electrons_per_atom": 6.0, "centre_eV": -7.32, "lower_mark_eV": -7.4, "upper_mark_eV": -7.3}, "In 5s": {"electrons_per_atom": 2.0, "centre_eV": -2.16, "lower_mark_eV": -4.1, "upper_mark_eV": -0.2}, "In 5p": {"electrons_per_atom": 0.7, "centre_eV": null, "lower_mark_eV": null, "upper_mark_eV": -1.7}, "Th 6d": {"electrons_per_atom": 2.1, "centre_eV": null, "lower_mark_eV": null, "upper_mark_eV": -1.7}, "Th 5f": {"electrons_per_atom": 0.6, "centre_eV": -1.58, "lower_mark_eV": -2.3, "upper_mark_eV": -0.6}, "Br 4p": {"electrons_per_atom": 5.4, "centre_eV": -1.93, "lower_mark_eV": -3.1, "upper_mark_eV": -1.0}}, "shares_within_0.3_eV_of_the_valence_band_top_percent": {"Br 4p": 52, "In 5s": 41, "Th 5f": 2, "Th 6d": 2, "the rest": 3}, "shares_within_0.3_eV_of_the_conduction_band_bottom_percent": {"In 5p": 53, "Th 5f": 24, "Th 6d": 16, "Br 4p": 2, "the rest": 5}, "shares_of_the_highest_filled_state_percent": {"Br 4p": 52, "In 5s": 43, "Th 5f": 3, "the rest": 2}, "shares_of_the_lowest_empty_state_percent": {"In 5p": 55, "Th 5f": 17, "Th 6d": 17, "Br 4p": 1, "the rest": 9}}, "structure": {"cell": {"a": 8.562, "c": 11.566}, "sites": [["Cs", "2c", "1/3", "2/3", 0.25], ["In", "2b", 0, 0, 0], ["Th", "2d", "2/3", "1/3", 0.25], ["Br", "12i", 0.0696, 0.3843, 0.6108]], "relaxed_in": "r²SCAN+rVV10", "starting_structure": "a calculated one from the Alexandria database"}, "ground_state": {"method": "r²SCAN+rVV10", "program": "our DFT code", "energy_above_hull_meV_per_atom": 73, "magnetic_order": "none"}, "notes_on_the_results": {"notes": ["Part of In 5p lies far down, among the s bands, which pull its lower mark down to −14.0 eV, and can pull its centre too, which comes out at −4.21 eV, so neither is given as a value.", "Part of Th 6d lies far down, among the s bands, which pull its lower mark down to −14.2 eV, and can pull its centre too, which comes out at −3.86 eV, so neither is given as a value.", "The highest energy at which Cs 5p holds most of the states is −7.26 eV, and the next band begins 3.10 eV above that."]}, "run_times": {"this_property": ["Our DFT code, r²SCAN+rVV10 single point with density of states (18 atoms, 48 k-points, 320-point k-mesh for the density of states): 76 s on 16 vCPUs (Intel Xeon)."]}}